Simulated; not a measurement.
{"formula": "AgAlTeSe", "space_group": "I2_12_12_1", "property": "point defect", "of": {"defect": "N on Te's site"}, "method": {"name": "HSE06 supercell at one k-point, with the atoms held where r²SCAN+rVV10 left them after a search in PBEsol, and corrected for its size", "program": "VASP 6.6.1, with our DFT code for the band gap and the permittivities, and pydefect 0.10.1 for the correction"}, "notes": ["Charges from +1 to −1 were calculated, in a supercell of 48 atoms whose images lie 11.4 Å apart. There, at one mean-value k-point, away from Γ, VASP relaxed eight defect structures with PBEsol, and then, with r²SCAN+rVV10, the best at each charge that the defect held. A relaxation stops, often at its first step in the second functional, once it is predicted to gain under 4 meV more in the first or 8 meV in the second, and that gain is counted. One that runs out of steps may have up to 50 meV left. The size correction (after Kumagai and Oba) uses a static permittivity of 8.8 to 9.2 by axis.", "Only the nearest neighbours are listed, so longer bonds may be left out.", "A shallow level's depth isn't the hybrid's own, since the model takes its mass and permittivity from the study in r²SCAN.", "The remaining notes are on the crystal's structure and ground state.", "r²SCAN+rVV10 puts Cu's and Ag's filled d levels too high, so such a compound's gap is typically 0.6 to 1.1 eV too narrow, and can close.", "With spin–orbit coupling a gap in r²SCAN+rVV10 is usually too narrow, so it needn't be nearer the real one than the gap without."], "caution": "Some of these results are doubtful; see the notes after them.", "values": {"host_band_gap_eV": 2.07, "stable_charges": [0, -1], "transition_levels": [{"charges": "0/-1", "above_valence_band_eV": 0.1, "below_conduction_band_eV": 1.97, "kind": "shallow acceptor"}]}, "structure": {"cell": {"a": 6.078, "b": 6.281, "c": 11.382}, "sites": [["Ag", "4c", 0, 0.25, 0.1107], ["Al", "4c", 0, 0.25, 0.6164], ["Te", "4a", 0.7328, 0, 0.25], ["Se", "4b", 0.25, 0.9593, 0]], "relaxed_in": "r²SCAN+rVV10", "starting_structure": "a calculated one, made by putting other elements into a structure from the Materials Project or the Crystallography Open Database and relaxing it with the learned potential PET-OMat"}, "ground_state": {"method": "r²SCAN+rVV10", "program": "our DFT code", "energy_above_hull_meV_per_atom": 27, "magnetic_order": "none"}, "notes_on_the_results": {"notes": ["VASP then ran HSE06 on two of the defect's structures and on the perfect cell, with the atoms held. Those are the states that were stable in r²SCAN or might become so, and the hybrid hasn't tested any other charge. The valence-band top is the perfect cell's highest level, moved by r²SCAN's step from its k-point to the true top, and the gap of 2.1 eV is HSE06's by our DFT code. These values leave out spin–orbit coupling, which narrows the ground state's gap by 0.14 eV.", "As the Fermi level rises through the gap, the defect's charge goes from 0 to −1. (0/−1) is shallow: no deeper state of its hole was found, and a hydrogen-like model with a calculated band mass of 0.57 free-electron masses binds it by roughly 0.095 eV. No positive state was found to be stable in the gap.", "Counting from the valence-band top, the study from r²SCAN+rVV10's energies, in the same gap, has (0/−1) shallow, about 0.095 eV from the valence-band top by a hydrogen-like model.", "At a charge of −1, it has 2 Al at 1.81 Å and 2 Ag at 2.28 Å, where Te had 2 Al at 2.60 Å and 2 Ag at 2.76 Å, and lies 0.5 Å off the site, and 2 Ag atoms have moved 0.8 to 0.9 Å towards the defect's site.", "In HSE06 some of the charge is in a band at a charge of 0, so that state is left out.", "These further numbers aren't settled. A state at a charge of 0 isn't counted, since some of the charge is in a band. If it is counted, then by HSE06's own states, at 0 and −1, (0/−1) lies 0.16 eV above the valence-band top. The energy of so spread a hole depends on the cell. At its one k-point, the perfect crystal's highest filled level lies 0.09 eV below the valence-band top, and the hole gains up to 0.10 eV by exchange with itself."], "on_the_method": {"known_error": "Only two deep acceptors' levels were checked, which were 0.06 and 0.13 eV deeper than measured."}}, "run_times": {"this_property": ["Our DFT code, r²SCAN single point, 2 runs (8 atoms): 12 s (48 k-points) and 19 s (180 k-points) on 4 vCPUs (AMD EPYC).", "Our DFT code, r²SCAN single point with band energies, 2 runs (8 atoms, 48 k-points): 9 s (bands at 4 k-points) and 21 s (bands at 76 k-points) on 4 vCPUs (AMD EPYC).", "Our DFT code, HSE06 single point with band energies (8 atoms, 48 k-points, bands at 2 k-points): 57 s on 16 vCPUs (AMD EPYC).", "Our DFT code, r²SCAN single point with band energies (8 atoms, 5×5×5 k-mesh, bands at 4 k-points): 12 s on 4 vCPUs (AMD EPYC).", "Our DFT code, r²SCAN DFPT Γ-point phonons, permittivity and Born charges with their ground state (8 atoms, 72 k-points, 6×6×6 k-mesh for the density and further k-points of its own for the field's response): 56 s on 16 vCPUs (AMD EPYC).", "pydefect, finite-size charge corrections, 8 runs: 2 to 3 s each on 4 vCPUs (Intel Xeon), summing to 18 s.", "Its runs, timed or not, include those on the perfect crystal, and the semilocal search for the defect's structures."]}}